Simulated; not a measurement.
{"formula": "Ga2GeSe", "space_group": "I-42d", "property": "point defect", "of": {"defect": "Se vacancy"}, "method": {"name": "HSE06 supercell at one k-point, with the atoms held where r²SCAN left them after a search in PBEsol, and corrected for its size", "program": "VASP 6.6.1, with our DFT code for the band gap and the permittivities, and pydefect 0.10.1 for the correction", "known_error": "Seven anion vacancies' levels were 0.5 eV from measured ones on average."}, "notes": ["Charges from +2 to −4 were calculated, in a supercell of 48 atoms whose images lie 10.7 Å apart. There, at one mean-value k-point, away from Γ, VASP relaxed 20 defect structures with PBEsol, and then, with r²SCAN, the best at each charge that the defect held. A relaxation stops, often at its first step in the second functional, once it is predicted to gain under 4 meV more in the first or 8 meV in the second, and that gain is counted. One that runs out of steps may have up to 50 meV left. The size correction (after Kumagai and Oba) uses a static permittivity of 15.5 to 16.4 by axis.", "VASP then ran HSE06 on six of the defect's structures and on the perfect cell, with the atoms held. Those are the states that were stable in r²SCAN or might become so, and the hybrid hasn't tested any other charge. The valence-band top is the perfect cell's highest level, moved by r²SCAN's step from its k-point to the true top, and the gap of 1.2 eV is HSE06's by our DFT code."], "caution": "Some of these results are doubtful; see the notes after them.", "values": {"host_band_gap_eV": 1.2, "stable_charges": [2, 0, -2], "further_charges_may_be_stable": true, "transition_levels": [{"charges": "+2/0", "above_valence_band_eV": 0.52, "below_conduction_band_eV": 0.68}, {"charges": "0/-2", "above_valence_band_eV": 1.06, "below_conduction_band_eV": 0.13}]}, "structure": {"cell": {"a": 5.728, "c": 11.579}, "sites": [["Ga", "8d", 0.2283, 0.25, 0.125], ["Ge", "4a", 0, 0, 0], ["Se", "4b", 0, 0, 0.5]], "relaxed_in": "r²SCAN", "starting_structure": "a calculated one from the Alexandria database"}, "ground_state": {"method": "r²SCAN", "program": "our DFT code", "energy_above_hull_meV_per_atom": 0, "magnetic_order": "none"}, "notes_on_the_results": {"notes": ["As the Fermi level rises through the gap, the defect's charge goes from +2 to 0, then −2. (+2/0) lies 0.52 eV above the valence-band top and 0.68 eV below the conduction-band bottom. It takes more than one electron at once (negative U), and there the charge +1 lies 0.25 eV higher. (0/−2) lies 1.06 eV above the valence-band top and 0.13 eV below the conduction-band bottom. It takes more than one electron at once (negative U), and there the charge −1 lies 0.20 eV higher.", "Counting from the valence-band top, the study from r²SCAN's energies, in the same gap, has (+2/0) at 0.41 eV; (0/−2) at 0.97 eV.", "At a charge of +2, its 4 nearest Ga (at first 2.56 Å away) move about 0.4 Å outwards. At a charge of 0, its 4 nearest Ga (at first 2.56 Å away) move by up to 0.4 Å outwards and 0.6 Å inwards. At a charge of −2, its 4 nearest Ga (at first 2.56 Å away) move about 0.55 Å inwards.", "That near the conduction-band bottom, and at so high a charge, (0/−2) may not lie in the gap at all, given the error of the correction for the cell's size.", "The study in r²SCAN has these doubts, which the hybrid hasn't tested. With the Fermi level at the conduction-band bottom, Ge on Se's site and a distant vacancy of Ge together cost 0.9 eV less, so there this vacancy may turn into such a pair.", "The remaining notes are on the crystal's structure and ground state.", "At its size, the gap in r²SCAN is typically 20 to 40% too narrow, by our tests, and can be under half the real one."]}, "run_times": {"this_property": ["Our DFT code, r²SCAN single point (8 atoms, 75 k-points): 15 s on 4 vCPUs (Intel Xeon).", "Our DFT code, HSE06 single point with band energies (8 atoms, 75 k-points, bands at 1 k-point): 26 s on 16 vCPUs (AMD EPYC).", "Our DFT code, r²SCAN single point with band energies (8 atoms, 5×5×5 k-mesh, bands at 4 k-points): 10 s on 4 vCPUs (AMD EPYC).", "Our DFT code, r²SCAN DFPT Γ-point phonons, permittivity and Born charges with their ground state (8 atoms, 147 k-points, further k-points of its own for the field's response): 79 s on 16 vCPUs (AMD EPYC).", "pydefect, finite-size charge corrections, 28 runs: 2 to 3 s each on 4 vCPUs, summing to 64 s.", "Its runs, timed or not, include those on the perfect crystal, and the semilocal search for the defect's structures."]}}